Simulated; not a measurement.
{"formula": "Ba4Bi2O", "space_group": "I4mm", "property": "second-order optical susceptibility", "method": {"name": "r²SCAN perturbation theory to third order, for the electrons at low frequency with the ions held, on the structure from r²SCAN+rVV10", "program": "The DFT code, with our own scripts for the figures over directions", "known_error": "In our tests on CdTe, ZnGeP₂, GaAs and ZnO, whose gaps in r²SCAN are under 1.5 eV, the largest entries were 1.2, 1.2, 1.35 and 3.2 times those measured with infrared light (ZnO's by Zu et al., arXiv:2304.14532), and a smaller entry was far rougher."}, "notes": ["The response has local fields but no excitons, and keeps r²SCAN's own gap, which is about 0.9 eV on its k-mesh, though a mesh can miss the band edges.", "d is half of χ⁽²⁾, in Voigt's notation with x, y and z along a, b and c. Symmetry, and Kleinman's at low frequency, gives the entries that aren't listed, and all change sign in the inverted crystal.", "A powder's d is Kurtz and Perry's root mean square over orientations, which ignores phase matching. The largest d is a size, without its sign.", "Miller's ratio is the powder's d over the cube of the mean linear susceptibility.", "If spin–orbit coupling, which this response leaves out, makes the real gap narrower than r²SCAN's is without it, the electrons' response is probably larger, and if it closes or inverts the gap these values don't hold.", "Where a cation has a lone pair, as Pb, Bi and Sn can, r²SCAN can greatly overstate the polar distortion, as it did in PbTiO₃ and Sn₂P₂S₆.", "The tests that give the known error had no compound of Bi.", "The remaining notes are on the crystal's structure and ground state.", "The ground state's two gaps alone don't show whether spin–orbit coupling has inverted the bands.", "Without spin–orbit coupling, the gap in r²SCAN+rVV10 of a compound of Pb, Bi or Po can be far wider than the real one, as it is in PbTe and Bi₂Te₃.", "With spin–orbit coupling a gap in r²SCAN+rVV10 is usually too narrow, unless the bands are inverted, so it needn't be nearer the real one than the gap without."], "caution": "Some of these results are doubtful; see the notes after them.", "structure": {"cell": {"a": 5.26, "c": 18.766}, "sites": [["Ba", "2a", 0, 0, 0], ["Ba", "2a", 0, 0, 0.3436], ["Ba", "4b", 0, 0.5, 0.1632], ["Bi", "2a", 0, 0, 0.5276], ["Bi", "2a", 0, 0, 0.8024], ["O", "2a", 0, 0, 0.144]], "relaxed_in": "r²SCAN+rVV10", "starting_structure": "a calculated one from the Materials Project"}, "values": {"powder_d_pm_per_V": 26.5, "largest_d_with_pump_and_harmonic_polarised_alike_pm_per_V": 49.0, "light_polarised_for_that_d": "along c", "d_pm_per_V": {"d33": 49.0, "d31": -24.1}, "refractive_indices_for_light_polarised": {"across c": 3.007, "along c": 2.902}, "miller_ratio_pm_per_V": 0.055}, "ground_state": {"method": "r²SCAN+rVV10", "program": "dft", "energy_above_hull_meV_per_atom": 0, "magnetic_order": "none"}, "notes_on_the_results": {"notes": ["The k-points, the basis and the real-space grids leave an error of up to about 8% of the largest entry of χ⁽²⁾. That is the program's own bound, whose part from the k-points was 2 to 25 times the true error in our tests."]}, "run_times": {"this_property": ["r²SCAN DFPT Raman tensors and χ⁽²⁾ with their ground state (7 atoms, 5×5×5 k-mesh, 640-point non-uniform k-mesh for the field's response in a reduced basis): 61 min on 16 vCPUs (AMD EPYC)."]}}